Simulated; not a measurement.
{"molecule": "C2F3Br", "what": "The cross section and rate for the ionisation of bromotrifluoroethylene by electrons, with its polarisability, in the gas", "formula": "C2BrF3", "smiles": "FC(F)=C(F)Br", "about": "Each species is calculated as one molecule in vacuum, in its lowest form found. Molecules are chosen to fill series, and some have never been made.", "series": ["The ions of the trifluorovinyl compounds C2F3X, in the gas"], "method": {"structure": "The lowest form found of the neutral, a singlet, from starts that the learned potential OrbMol-v2 proposed. It was relaxed in ωB97X-D3(BJ), in PySCF.", "cross_section": "The binary-encounter-Bethe (BEB) model of Kim and Rudd (Phys. Rev. A 50, 3954), a formula with no fitted constant, on the binding and kinetic energies of Hartree–Fock orbitals from PySCF 2.15.1. Those are in def2-TZVP. The level with the largest share (96%) of the orbital that ωB97X-D3(BJ)'s ion lacks is moved to ωB97M-V's vertical ionisation energy, as is any that lies above that, and the others keep Hartree–Fock's energies, which are often too deep. The rates depend strongly on those levels, so they're rougher than the peak. It's the total over all the ions that a collision gives, but leaves out excitation followed by autoionisation. Orbitals of like energies are listed together. Atoms beyond Ne have that basis uncontracted, and SBKJC core potentials, after Huo and Kim (Chem. Phys. Lett. 319, 576). Ionisation from those cores is left out.", "on_G₀W₀'s_levels": "The same sum, on ωB97X-D3(BJ)'s orbitals in that basis, with their binding energies from PySCF's G₀W₀ (density-fitted, by analytic continuation), and with no level moved. Each estimates a band of the photoelectron spectrum, without spin–orbit coupling, though beyond about 20 eV a real band often breaks up into satellites. Levels that DFT puts deeper than 40 eV only keep DFT's energies, and are marked so. A level's make-up is Löwdin's, in the free atoms' orbitals.", "dipole_and_polarisability": "ωB97M-V without its VV10 term, in PySCF, with all electrons in x2c-TZVPPall and diffuse functions. The polarisability is the electronic part alone, from the dipole in small static fields."}, "checks_against_measurements": ["On 13 measured peak cross sections of main-group molecules (etchants, CO2 and halides of Si, Ga, Ge and Sn), BEB on Hartree–Fock's levels is off by a mean of 1.54 Å² (20.6%), and it misses the limits that were set beforehand (20% in values, 50% in their differences, and 85% of those with the right sign). Its mean signed error is -9.8%, and its largest is 3.71 Å². Its differences between related molecules are 38% off, and 10 of the 11 that are clearly not zero have the right sign. On those 13, BEB on G₀W₀'s levels is off by 22.7%, and misses the limits too. On 7 more (alcohols, oxides of nitrogen and C2H2), which are too few to judge, the two are off by 12.5% and 20.6%, or 16.1% and 19.5% with a rough value for SiMe4.", "The rates, and the cross sections away from the peak, aren't checked.", "On 240 measured photoelectron bands up to 20 eV, of 50 small closed-shell molecules with no metal (matched in order), G₀W₀ is off by a mean of 0.24 eV (1.6%) and at most 1.0 eV, which passes the limit of 3% that was set beforehand. On 58 measured first bands of closed shells, many with heavy atoms, G₀W₀ is off by a mean of 0.15 eV (1.3%) and at most 0.5 eV, which passes the limit of 3% that was set beforehand. Radicals' aren't checked.", "On 16 measured polarisabilities (of hydrides, halides, three metallocenes and OsO4), ωB97M-V is off by a mean of 0.31 Å³ (3.6%), which passes the limit of 6% that was set beforehand, as do its trends. Its mean signed error is -2.2%, and its largest is 0.93 Å³. Its differences between related molecules are 11% off, and 23 of the 23 that are clearly not zero have the right sign."], "vertical_ionisation_energy_eV": {"ωB97M-V": 9.8, "PBE0-D3(BJ)": 9.71, "r²SCAN-D4": 9.51, "B2GP-PLYP-D3(BJ)": 9.85, "CCSD(T)": 10.04}, "Hartree–Fock_orbitals_[binding_eV,kinetic_eV,electrons]": [[10.4, 41.1, 2, "moved to the ionisation energy"], [12.4, 20.8, 2], [13.4, 30.4, 2], [15.7, 46.4, 2], [18.7, 92.0, 2], [19.2, 79.8, 2], [19.4, 88.4, 2], [19.9, 80.2, 4], [21.6, 70.0, 2], [22.4, 74.4, 4], [24.4, 75.0, 2], [28.5, 41.4, 2], [31.2, 37.2, 2], [45.3, 102.9, 4], [47.0, 95.6, 2], [310.9, 436.1, 4], [717.3, 1013.4, 6]], "BEB_cross_section_Å²": {"10 eV": 0.0226, "12 eV": 0.266, "15 eV": 0.972, "20 eV": 2.33, "30 eV": 5.03, "50 eV": 7.87, "70 eV": 8.87, "100 eV": 9.12, "200 eV": 7.87, "500 eV": 4.96, "1000 eV": 3.11}, "its_peak": {"eV": 94, "Å²": 9.13}, "BEB_rate_coefficient_for_Maxwellian_electrons_m³_per_s": {"kT = 2 eV": {"value": 1.6e-16, "with_the_methods'_highest_and_lowest_ionisation_energies": [1.4e-16, 1.8e-16]}, "kT = 3 eV": {"value": 1.3e-15, "with_the_methods'_highest_and_lowest_ionisation_energies": [1.2e-15, 1.4e-15]}, "kT = 5 eV": {"value": 9e-15, "with_the_methods'_highest_and_lowest_ionisation_energies": [8.7e-15, 9.4e-15]}, "kT = 10 eV": {"value": 5.1e-14, "with_the_methods'_highest_and_lowest_ionisation_energies": [5e-14, 5.2e-14]}}, "on_G₀W₀'s_levels": {"G₀W₀_levels_[binding_eV,kinetic_eV,electrons,make-up]": [[10.0, 48.6, 2, "43% C 2p, 31% Br 4p"], [11.8, 22.7, 2, "95% Br 4p"], [12.6, 33.5, 2, "64% Br 4p"], [14.5, 61.7, 2, "49% F 2p, 31% Br 4p"], [16.2, 92.8, 2, "97% F 2p"], [16.9, 87.4, 4, "95% F 2p"], [17.3, 77.9, 2, "85% F 2p"], [17.6, 63.9, 2, "59% F 2p"], [18.9, 63.8, 2, "65% F 2p, 33% C 2p"], [20.0, 72.3, 2, "66% F 2p"], [20.5, 77.2, 2, "71% F 2p"], [22.0, 78.6, 2, "64% F 2p"], [25.0, 50.0, 2, "29% C 2p, 25% Br 4s"], [27.1, 29.9, 2, "50% Br 4s, 23% C 2s"], [39.0, 102.9, 4, "78% F 2s"], [40.6, 94.6, 2, "72% F 2s"], [284.3, 435.6, 4, "99% C 1s", "DFT's"], [675.4, 1012.8, 6, "100% F 1s", "DFT's"]], "BEB_cross_section_Å²": {"10 eV": 0.0023, "12 eV": 0.226, "15 eV": 1.04, "20 eV": 2.72, "30 eV": 5.88, "50 eV": 9.03, "70 eV": 10.1, "100 eV": 10.3, "200 eV": 8.86, "500 eV": 5.57, "1000 eV": 3.47}, "its_peak": {"eV": 92, "Å²": 10.4}, "BEB_rate_coefficient_for_Maxwellian_electrons_m³_per_s": {"kT = 2 eV": 1.6e-16, "kT = 3 eV": 1.4e-15, "kT = 5 eV": 1e-14, "kT = 10 eV": 5.9e-14}, "agreement": "Its first level, at 9.98 eV, is 2% above ωB97M-V's vertical ionisation energy without its spin–orbit shift. Its peak is 13% above that on Hartree–Fock's levels, and its rate at kT = 3 eV is 8% above theirs."}, "in_ωB97M-V": {"dipole_moment_D": 0.65, "mean_polarisability_Å³": 7.33}, "atoms_in_ωB97X-D3(BJ)_Å": "F 0.000 0.000 0.000; C 0.226 0.419 1.226; F -0.682 -0.008 2.074; C 1.252 1.185 1.560; F 2.126 1.577 0.633; Br 1.581 1.777 3.288", "run_times": ["ωB97X-D3(BJ) relaxations of a neutral species, with its vibrations, and its single points in four functionals and with spin–orbit coupling, and its ions at that structure, its Hartree–Fock orbitals and its dipole in small fields, in PySCF (6 atoms): 304 s on 4 vCPUs (Intel Xeon).", "ωB97X-D3(BJ) single points of a neutral and its cation, with the neutral's Hartree–Fock orbitals and G0W0 levels, in PySCF (6 atoms): 54 s on 4 vCPUs (AMD EPYC)."]}